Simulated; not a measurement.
{"formula": "Fe4O4(AsO4)3", "space_group": "P-43m", "property": "electric field gradients and quadrupole couplings", "method": {"name": "r²SCAN+U (U = 2.5 eV on Fe)", "program": "dft", "known_error": "In our tests on 74 crystals, none a known magnet or with a U, 83 quadrupole couplings lay typically 10% from the measured ones, but small ones can be far off, and in four salts with nearly degenerate d orbitals Fe's Mössbauer splittings were mostly 1.6 to 3 times too large."}, "notes": ["The gradients are for atoms at rest. Vzz is the tensor's principal value of largest size. A coupling is the size of eQVzz/h, for the isotope's tabulated quadrupole moment Q (Stone, IAEA, INDC(NDS)-0833, 2021). A site's number counts its element's sites in the structure's order.", "The gradients are those of the magnetic state, whose order, uneven filling of the orbitals or slight distortion can give a site a gradient or an asymmetry that the structure's symmetry forbids. Where it makes a site's atoms differ, the largest is given. An NQR line leaves out the hyperfine field of that order, which would split it.", "The remaining notes are on the crystal's structure and ground state.", "In our tests on oxides, the gap in r²SCAN with a U missed measured ones by 0.5 eV on average, and was about as often too wide as too narrow.", "r²SCAN+U can choose the wrong magnetic order, or give one to a crystal that really has none."], "values": {"sites": {"Fe": {"Vzz_1e21_V_per_m2": 1.25, "asymmetry": 0.0}, "As": {"Vzz_1e21_V_per_m2": -3.17, "asymmetry": 0.0, "Vzz_axis": "along ⟨100⟩", "isotope": "75As", "quadrupole_coupling_size_MHz": 23.8, "highest_NQR_line_MHz": 11.9}, "O1": {"Vzz_1e21_V_per_m2": -13.4, "asymmetry": 0.0, "isotope": "17O", "quadrupole_coupling_size_MHz": 8.3, "highest_NQR_line_MHz": 2.49}, "O2": {"Vzz_1e21_V_per_m2": 12.6, "asymmetry": 0.61, "isotope": "17O", "quadrupole_coupling_size_MHz": 7.78, "highest_NQR_line_MHz": 2.19}}}, "structure": {"cell": {"a": 7.781}, "sites": [["Fe", "4e", 0.3634, 0.3634, 0.3634], ["As", "3c", 0, 0.5, 0.5], ["O", "4e", 0.6137, 0.6137, 0.6137], ["O", "12i", 0.3736, 0.3736, 0.1232]], "relaxed_in": "r²SCAN+U (U = 2.5 eV on Fe)", "starting_structure": "a calculated one from the Alexandria database"}, "ground_state": {"method": "r²SCAN+U", "program": "dft", "energy_above_hull_meV_per_atom": 208, "magnetic_order": "antiferromagnetic"}, "notes_on_the_results": {"notes": ["Among the atoms of As, Vzz lies along 3 different directions.", "By Löwdin's projections, As's p orbital along the axis of Vzz holds 0.67 electrons, and the two across it 0.63 each on average. These counts move charge from anions to cations, so they compare only between sites with like neighbours, and to about 0.03 electron. In our tests an imbalance of under 0.2 electron followed the gradient poorly."]}, "run_times": {"this_property": ["r²SCAN+U single point with electric field gradients (46 atoms, 4×4×4 k-mesh, spin-polarised): 94 s on 16 vCPUs (AMD EPYC).", "r²SCAN+U single point (46 atoms, 4×4×4 k-mesh, spin-polarised): 93 s on 16 vCPUs (AMD EPYC).", "Together these used 50 vCPU-minutes."]}}